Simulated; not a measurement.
{"formula": "Ca3YZr2N6", "space_group": "C2/m", "property": "orbital make-up of the electronic states", "method": {"name": "r²SCAN, with Löwdin's projections of the states", "program": "our DFT code", "known_error": "In our tests on 61 crystals, our DFT code and VASP agreed within 0.05 eV on a centre and 1 point on a share nine times in ten, but another choice of orbitals often changes a share by 10 to 60% of itself, and typically moves a centre by 0.1 eV, or by 0.3 for an early metal's d and 0.7 for a metal's p."}, "notes": ["Our DFT code projects the states on free atoms' orbitals, made orthogonal by Löwdin's method, and our own script averages over energy, so counts and shares are approximate.", "A shell's centre is the mean energy of the middle 80% of its filled states, over all its element's atoms, and its marks are the means around their 10% and 90% points. Its count includes its share of the bonds, so a formally empty shell has one too.", "What a shell has below the lowest energy that is counted, as in the 2s bands of N, O and F, is left out, so its count can be short.", "Energies are from the Fermi level, and states are counted down to −12 eV. A shell may have gaps between its marks, so its centre is a mean and needn't be a level. Weight in a distant band can pull a mark far out, and the centre too.", "Densities of states are of both spins, and are converged to about 5%, except beside narrow peaks and in dips. Those at the Fermi level are averaged over about 0.1 eV, so beside a steep edge they take in its tail.", "The rest of the states lies in shells that aren't named, such as most elements' outer s, or in no orbital, as between the atoms. Most metals' empty p shells aren't projected on, so their neighbours' counts and shares take in part of that weight.", "The empty d shell of Ca is projected on for the shares, and not for the counts.", "The d shells of Ca and Y are wide enough to take in part of the neighbours' states, so their weight in the filled states and at the Fermi level can be too high."], "structure": {"cell": {"a": 5.837, "b": 10.113, "c": 5.951, "beta": 109.12}, "sites": [["Ca", "2a", 0, 0, 0], ["Ca", "4g", 0, 0.333, 0], ["Y", "2d", 0, 0.5, 0.5], ["Zr", "4h", 0, 0.167, 0.5], ["N", "4i", 0.2243, 0, 0.7207], ["N", "8j", 0.2477, 0.3253, 0.7189]], "relaxed_in": "r²SCAN", "starting_structure": "a calculated one from the Alexandria database"}, "values": {"filled_shells": {"Y 4d": {"electrons_per_atom": 1.5, "centre_eV": -1.77, "lower_mark_eV": -3.1, "upper_mark_eV": -0.6}, "Zr 4d": {"electrons_per_atom": 2.1, "centre_eV": -2.08, "lower_mark_eV": -3.1, "upper_mark_eV": -1.1}, "N 2p": {"electrons_per_atom": 4.4, "centre_eV": -1.44, "lower_mark_eV": -2.8, "upper_mark_eV": -0.3}}, "states_at_the_fermi_level_per_eV_per_atom": 0.52, "mean_states_per_eV_per_atom_in_ranges_from_the_fermi_level": {"−1.5 to 0 eV": 0.94, "−0.3 to 0 eV": 0.95, "0 to 0.3 eV": 0.25, "0 to 1.5 eV": 0.056}, "shares_at_the_fermi_level_percent": {"N 2p": 86, "Ca 3d": 7, "Zr 4d": 2, "Y 4d": 2, "the rest": 3}, "states_at_the_fermi_level_per_eV_per_atom_of_its_element": {"Ca 3d": 0.14, "Y 4d": 0.095, "Zr 4d": 0.061, "N 2p": 0.89}}, "ground_state": {"method": "r²SCAN", "program": "our DFT code", "energy_above_hull_meV_per_atom": 60, "magnetic_order": "none"}, "notes_on_the_results": {"notes": ["Within 1.5 eV of the Fermi level the density of states, per eV and atom and averaged over about 0.1 eV, is highest (1.44) at −1.40 eV. It stays above half of that from −1.63 to −1.07 eV, which reaches beyond those 1.5 eV. Within 1.5 eV of the Fermi level it is lowest (0.000) at +1.15 eV.", "The remaining notes are on the crystal's structure and ground state.", "The ground state's Fermi level lies about 0.5 eV below a gap of about 1.2 eV, with 1 hole between them for every 12 atoms."]}, "run_times": {"this_property": ["Our DFT code, r²SCAN single point with density of states, 2 runs (12 atoms, 448 k-points, 2,352-point k-mesh for the density of states): 37 to 38 s each on 16 vCPUs (AMD EPYC).", "Of these, the runs added for the analysis of the shells (methods run: r²SCAN) used 10 vCPU-minutes.", "Of these, the runs added for the analysis of the Fermi level (methods run: r²SCAN) used 9.9 vCPU-minutes.", "A calculation may also rest on runs that weren't added for it."]}}